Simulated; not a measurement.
{"formula": "RbNa(SH)2", "space_group": "I4/m", "property": "orbital make-up of the electronic states", "method": {"name": "r²SCAN, with Löwdin's projections of the states", "program": "our DFT code", "known_error": "In our tests on 61 crystals, our DFT code and VASP agreed within 0.05 eV on a centre and 1 point on a share nine times in ten, but another choice of orbitals often changes a share by 10 to 60% of itself, and typically moves a centre by 0.1 eV, or by 0.3 for an early metal's d and 0.7 for a metal's p."}, "notes": ["Our DFT code projects the states on free atoms' orbitals, made orthogonal by Löwdin's method, and our own script averages over energy, so counts and shares are approximate.", "A shell's centre is the mean energy of the middle 80% of its filled states, over all its element's atoms, and its marks are the means around their 10% and 90% points. Its count includes its share of the bonds, so a formally empty shell has one too.", "Energies are from the valence-band top, and states are counted down to −12 eV, or −17 for Rb 4p and S 3p. A shell may have gaps between its marks, so its centre is a mean and needn't be a level. Weight in a distant band can pull a mark far out, and the centre too.", "The shares of the highest filled and the lowest empty state are means over any states that are degenerate with them. Those within 0.3 eV can differ, since a flatter band nearby can outweigh that state.", "These states are calculated without spin–orbit coupling, which would split Rb 4p.", "The remaining notes are on the crystal's structure and ground state.", "The gap in r²SCAN is typically 20 to 30% too narrow, by our tests."], "caution": "Some of these results are doubtful; see the notes after them.", "structure": {"cell": {"a": 7.846, "c": 8.244}, "sites": [["Rb", "4e", 0, 0, 0.2345], ["Na", "4d", 0, 0.5, 0.25], ["H", "8h", 0.2679, 0.3269, 0], ["S", "8h", 0.1684, 0.665, 0]], "relaxed_in": "r²SCAN", "starting_structure": "a calculated one, made by putting other elements into a structure from the Materials Project or the Crystallography Open Database and relaxing it with the learned potential PET-OMat"}, "values": {"filled_shells": {"Rb 4p": {"electrons_per_atom": 6.0, "centre_eV": -9.87, "lower_mark_eV": -10.0, "upper_mark_eV": -9.8}, "H 1s": {"electrons_per_atom": 0.7, "centre_eV": -6.28, "lower_mark_eV": -11.9, "upper_mark_eV": -3.7}, "S 3p": {"electrons_per_atom": 5.0, "centre_eV": -1.24, "lower_mark_eV": -4.2, "upper_mark_eV": -0.3}}, "shares_within_0.3_eV_of_the_valence_band_top_percent": {"S 3p": 97, "the rest": 3}, "shares_within_0.3_eV_of_the_conduction_band_bottom_percent": {"H 1s": 6, "S 3p": 4, "the rest": 90}, "shares_of_the_highest_filled_state_percent": {"S 3p": 98, "the rest": 2}, "shares_of_the_lowest_empty_state_percent": {"H 1s": 5, "S 3p": 2, "the rest": 93}}, "ground_state": {"method": "r²SCAN", "program": "our DFT code", "energy_above_hull_meV_per_atom": 11, "magnetic_order": "none"}, "notes_on_the_results": {"notes": ["The highest energy at which Rb 4p holds most of the states is −9.71 eV, and the next band begins 4.70 eV above that.", "The rest of the states lies in shells that aren't named, such as most elements' outer s, or in no orbital, as between the atoms. At the conduction-band bottom it is so large that the named shells are a poor description. Most metals' empty p shells aren't projected on, so their neighbours' counts and shares take in part of that weight."]}, "run_times": {"this_property": ["Our DFT code, r²SCAN single point with density of states (12 atoms, 5×5×5 k-mesh, 10×10×10 k-mesh for the density of states): 9 s on 16 vCPUs (AMD EPYC)."]}}